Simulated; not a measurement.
{"formula": "Cs6Fe2O5", "space_group": "Cm", "property": "magnetic ground state among collinear orders", "method": {"name": "r²SCAN+U+rVV10 (U = 2.5 eV on Fe)", "program": "dft", "known_error": "On oxides and halides with a U in our tests, it told rightly whether a magnet has a net moment or is an antiferromagnet in 158 of 184, missed measured ordered moments by 0.3 μB on average, and gave an order to 10 of 11 that really have none. Its competing phases and elements may have used one too. Put on one zero, their energies agreed within 0.13 meV per atom in nine of ten, but about one magnetic run in fifty ended in another state."}, "notes": ["The moments are spins alone, and a site's is that within a sphere whose radius is about 0.4 of its atom's shortest bond.", "A label such as Fe1 counts that element's sites, in the structure's order.", "In our tests on oxides, the gap in r²SCAN with a U missed measured ones by 0.5 eV on average, and was about as often too wide as too narrow."], "caution": "Some of these results are doubtful; see the notes after them.", "structure": {"cell": {"a": 7.396, "b": 12.218, "c": 7.252, "beta": 95.34}, "sites": [["Cs", "2a", 0, 0, 0], ["Cs", "2a", 0.2986, 0, 0.6287], ["Cs", "4b", 0.1455, 0.2553, 0.3178], ["Cs", "4b", 0.1452, 0.2885, 0.8156], ["Fe", "2a", 0.445, 0, 0.143], ["Fe", "2a", 0.8347, 0, 0.5083], ["O", "2a", 0.6077, 0, 0.362], ["O", "4b", 0.3504, 0.1307, 0.0418], ["O", "4b", 0.4441, 0.3687, 0.5887]], "relaxed_in": "r²SCAN+U+rVV10 (U = 2.5 eV on Fe)", "starting_structure": "a calculated one from the Materials Project"}, "values": {"magnetic_order": "antiferromagnetic", "kind_of_order_is_decided_in_this_method": true, "net_moment_μB_per_formula_unit": 0.0, "site_moments_μB": {"Fe1": [3.21, -3.21], "Fe2": [3.21, -3.21], "O2": [0.12, -0.12], "O3": [0.12, -0.12]}, "list_of_orders": [{"order": "the ground state's order (spins opposed in all of the Fe1–Fe2 pairs at 3.72 Å, all at 5.48 Å, all at 5.69 Å and none at 6.72 Å)", "energy_meV_per_magnetic_atom": -51}, {"order": "spins opposed in all of the Fe1–Fe2 pairs at 3.72 Å, all at 5.48 Å, all at 5.69 Å and all at 6.72 Å", "energy_meV_per_magnetic_atom": -51}, {"order": "spins opposed in all of the Fe1–Fe2 pairs at 3.72 Å, none at 5.48 Å, none at 5.69 Å and half at 6.72 Å", "energy_meV_per_magnetic_atom": -51}, {"order": "spins opposed in all of the Fe1–Fe2 pairs at 3.72 Å, all at 5.48 Å, none at 5.69 Å and all at 6.72 Å", "energy_meV_per_magnetic_atom": -50}, {"order": "parallel spins", "energy_meV_per_magnetic_atom": 0}]}, "ground_state": {"method": "r²SCAN+U+rVV10", "program": "dft", "energy_above_hull_meV_per_atom": 0}, "notes_on_the_results": {"notes": ["By their coarse meshes of k-points, the list's energies can be several meV off.", "The lowest calculated mixture of competing phases rests on the fitted energy of Fe, with which that metal's compounds are usually off by 0.1 eV for each of its atoms, and seldom by over 0.3. Alloys and other metal-rich compounds of Fe are left out in r²SCAN+U+rVV10, and one of them might lower the mixture.", "Spins are opposed in all of the Fe1–Fe2 pairs at 3.73 Å. The spins form alternating (120) layers, 2.4 Å apart. The pairs that O bridges at over 140° are Fe–O–Fe at 3.73 Å (158°), all opposed.", "This is the lowest state found from 15 collinear starts. The list's distances and energies, per Fe, are from rougher runs with fewer k-points, on the structure relaxed from parallel spins. With the two compared states relaxed and with the full k-points, this state lies 55 meV per Fe below parallel spins. The list leaves out further states, from −50 up.", "The electrons with a U may settle in several states, and this is the lowest that a search found in this cell."]}}